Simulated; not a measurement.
{"series": "Scattering at CoSi2(100), ending in Si, with one point defect in a cell", "what_changes": "the defect", "about": "These values are gathered from the members' own records, and the series may have further members that aren't given here. A pair of members is compared in the methods that have both. The methods disagree on it if two put it in opposite orders, each by more than any stated margin, and it's otherwise too close to tell if one is within that margin. Signs are counted likewise. A percentage is null where the mean size is within the margin. Agreement between methods doesn't show that they're right.", "quantities": [{"quantity": "drift_lost", "methods_and_checks": ["Plane-wave PAW DFT in the DFT code gave the probabilities with which the face reflects each Bloch state at the Fermi level of a half-infinite crystal into each other one. Boltzmann's equation then gave what that costs a current along the face, with the crystal's own band velocities and one mean free path for all states. Nothing is fitted. Structures were relaxed in r²SCAN (with rVV10 under a sheet), in cells about 1 nm wide, but for steps and ordered layers. A learned potential first relaxed any defects and roughness, and annealed or melted any cover that was laid at random, which may have ordered. All methods share those structures. Faces and their endings were chosen by their geometry, and not by their energies. drift_lost is 0 for a face that keeps every electron's velocity along it, and 1 for a diffuse one, and it passes 1 where electrons are turned back. One minus it is the specularity that gives a thick film the same resistivity under Fuchs' boundary condition on this crystal's own Fermi surface. That isn't the one that the free-electron formula would fit, nor the share that keeps its wavevector. The added resistivity times the thickness is for one such face on a film that is much thicker than the mean free path, and doesn't depend on that path. Both are means over the current's directions in the face, unless one is named. A point defect's cross-section is the rise in drift_lost over the flat bare face's, times the area for each defect. The atoms are frozen. Left out are roughness on scales beyond the cell, any conduction by surface states or by a covering layer itself, collisions while an electron lingers at the face, and a thin film's own quantised bands. This method missed its lab check. The main method differed from 14 measured rises in resistivity of thin single-crystal films, of 6 elemental metals, by a factor of 1.8 on average (all too low), with a guessed roughness or cover and the other face diffuse. In the one magnet it was over fourfold too low. It differed from 12 measured effects of covering or roughening a face by a factor of 2.0 on average, and on differences between one metal's covers did hardly better than predicting none. Nearly all of those measurements are from one laboratory. No compound has a firm check. Earlier calculations of scattering at faces missed too. For adsorbates in eight small cells, a cutoff of 570 eV, a thicker slab and a denser self-consistent mesh each moved drift_lost by at most 1.5%, four times the summed k-points by at most 3% (but one bare face's by 7%), and a deeper and finer relaxation by at most 6%. Cells 1.5 times as wide moved it by at most 3% for four rough faces and by +13% for an oxidised one, and raised four lone adsorbates' cross-sections by 0 to 23%. A smearing of 0.2 eV can itself change a face's reflections. Quantum wave packets, in tight-binding models fitted to DFT, were run on wide unrelaxed films 4 to 10 nm thick, with a lifetime of 15 fs. Their rise over the bulk's resistivity was the following multiple of this model's for the same finite film: 1.07 to 1.4 for rough Cu(111) and Cu(100), 1.4 to 1.6 for rough Rh(111), 1.6 to 2.4 for rough Mo(100), 0.8 to 0.9 for flat Cu(111), 1.2 to 1.3 for flat Rh(111), and 1.6 to 1.9 for flat Mo(100). On flat Cu(100) they gave a rise of 2 to 4%, where this model gives under 0.5%."], "members": [{"member": "flat and bare", "note": "In this cell the flat bare face is reconstructed, with its outermost atoms 0.23 Å rms off the crystal's period. It may differ in another cell or when warm.", "r²SCAN": 0.634, "PBEsol": 0.637, "LAK": 0.641}, {"member": "one adsorbed C in the cell", "note": "It has one in each 113 Å². In this cell the flat bare face is reconstructed, with its outermost atoms 0.23 Å rms off the crystal's period. It may differ in another cell or when warm. Even the face's atoms over 4.8 Å from the defect moved by 0.24 Å rms, so its cross-section may include a change of the whole cell's reconstruction, and not be a lone defect's.", "r²SCAN": 0.572, "PBEsol": 0.589, "LAK": 0.563}, {"member": "one adsorbed Cl in the cell", "note": "It has one in each 113 Å². In this cell the flat bare face is reconstructed, with its outermost atoms 0.23 Å rms off the crystal's period. It may differ in another cell or when warm.", "r²SCAN": 0.665, "PBEsol": 0.664, "LAK": 0.675}, {"member": "one adsorbed F in the cell", "note": "It has one in each 113 Å². In this cell the flat bare face is reconstructed, with its outermost atoms 0.23 Å rms off the crystal's period. It may differ in another cell or when warm.", "r²SCAN": 0.661, "PBEsol": 0.662, "LAK": 0.673}, {"member": "one adsorbed H in the cell", "note": "It has one in each 113 Å². In this cell the flat bare face is reconstructed, with its outermost atoms 0.23 Å rms off the crystal's period. It may differ in another cell or when warm.", "r²SCAN": 0.546, "PBEsol": 0.545, "LAK": 0.557}, {"member": "one adsorbed N in the cell", "note": "It has one in each 113 Å². In this cell the flat bare face is reconstructed, with its outermost atoms 0.23 Å rms off the crystal's period. It may differ in another cell or when warm. Even the face's atoms over 4.8 Å from the defect moved by 0.23 Å rms, so its cross-section may include a change of the whole cell's reconstruction, and not be a lone defect's.", "r²SCAN": 0.571, "PBEsol": 0.587, "LAK": 0.566}, {"member": "one adsorbed O in the cell", "note": "It has one in each 113 Å². In this cell the flat bare face is reconstructed, with its outermost atoms 0.23 Å rms off the crystal's period. It may differ in another cell or when warm.", "r²SCAN": 0.639, "PBEsol": 0.643, "LAK": 0.646}], "agreement": {"margin": 0.02, "all methods": {"on_each_member's_sign": {"agree": 7, "disagree": 0}, "on_each_pair's_order": {"agree": 15, "disagree": 0, "too_close_to_tell": 6}}, "PBEsol against r²SCAN": {"on_each_member's_sign": {"agree": 7, "disagree": 0}, "on_each_pair's_order": {"agree": 17, "disagree": 0, "too_close_to_tell": 4}, "mean_difference": 0.00557, "mean_absolute_difference_as_percent_of_the_mean_size": 1.0, "mean_absolute_difference_in_changes_between_members_as_percent_of_their_mean_size": 15.1}, "LAK against r²SCAN": {"on_each_member's_sign": {"agree": 7, "disagree": 0}, "on_each_pair's_order": {"agree": 16, "disagree": 0, "too_close_to_tell": 5}, "mean_difference": 0.00471, "mean_absolute_difference_as_percent_of_the_mean_size": 1.4, "mean_absolute_difference_in_changes_between_members_as_percent_of_their_mean_size": 16.2}}}]}